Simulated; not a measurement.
{"formula": "Ti5MnAl2", "space_group": "I4/mmm", "property": "optical response and colour of a metal", "method": {"name": "r²SCAN", "program": "dft", "known_error": "In our tests on 21 metals, its reflectance near 633 nm missed the measured one by 4 percentage points in the median, but by 19 to 28 in copper, TiN and AuAl₂, and in an earlier test by 38 in VN."}, "notes": ["The spectrum is that of independent particles, without local fields or spin–orbit coupling. The free electrons' damping isn't calculated, but taken as 0.1 eV. The transitions between bands are smeared by 0.1 eV, and their lifetimes, which would smooth peaks and dips, are left out.", "A reflectance is a flat surface's at normal incidence, and the colour is that of its mirror reflection in daylight. They and ε are means over polarisations. The film is free-standing and has that mean ε, and the sunlight is AM1.5G. The sphere is far smaller than the wavelength, and a value for a range is a mean over photon energy.", "These are the figures of the magnetic order that is given, and can change much with that order. The plasma energy and colour can be far off if the moments are false.", "The lowest plasmon is taken as the first energy at which ε₁ rises through zero with an ε₂ under 2, or under 5 if that zero is sharp. The strongest peak of energy loss can lie far higher. Over 8 eV ε₁ often grazes zero, so the plasmon can be many eV wide, and another zero could have counted. Its energy hasn't been tested against measurement.", "The remaining notes are on the crystal's structure and ground state.", "r²SCAN can give a metal moments that are too large, or that the real one lacks, and can choose the wrong order."], "structure": {"cell": {"a": 4.521, "c": 12.359}, "sites": [["Ti", "2a", 0, 0, 0], ["Ti", "8g", 0, 0.5, 0.1184], ["Mn", "2b", 0, 0, 0.5], ["Al", "4e", 0, 0, 0.2492]], "relaxed_in": "r²SCAN", "starting_structure": "a calculated one from the Alexandria database"}, "values": {"unscreened_plasma_energy_of_free_electrons_eV": 2.96, "least_unscreened_plasma_energy_over_polarisations_eV": 2.18, "polarisation_of_plasmon_and_onset": "across c", "lowest_plasmon_eV": 16.42, "interband_onset_eV": null, "reflectance_percent": {"450 nm": 56, "550 nm": 55, "633 nm": 56, "650 nm": 55}, "permittivity_at_633_nm": {"ε1": 5.2, "ε2": 27}, "interband_ε2": {"0.5 eV": 41, "0.75 eV": 38, "1 eV": 33, "1.25 eV": 35, "1.5 eV": 29, "2 eV": 27, "3 eV": 16, "5 eV": 6.1}, "colour_CIELAB": {"L*": 79, "a*": 1, "b*": 0, "C*": 1}, "sunlight_absorbed_by_an_opaque_piece_percent": 43, "daylight_through_a_10_nm_film_percent": 18, "width_of_hyperbolic_range_eV": 0.0, "absorption_of_a_small_sphere_in_water_um2_per_um3": {"400 to 700 nm": 12, "700 to 1350 nm": 4.1}, "mean_interband_ε2_from_800_to_2500_nm": 35}, "ground_state": {"method": "r²SCAN", "program": "dft", "energy_above_hull_meV_per_atom": 106, "magnetic_order": "ferrimagnetic"}, "notes_on_the_results": {"notes": ["The free electrons' plasma energy is 2.96 eV (3.3 across c and 2.2 along c). The plasmon is given for light polarised across c, where the crystal conducts best. That polarisation's ε₁ first rises through zero at 0.54 eV, but with an ε₂ of 44 that is too damped to count as a plasmon. The lowest zero that is sharp, or has little loss, is the plasmon at 16.42 eV.", "Up to 8 eV, the mean ε₂ of the transitions between bands has a local peak of 8.2 at 6.7 eV. For light polarised across c, the ε₂ of the transitions between bands is already over 1 at 0.3 eV, the lowest energy that is looked at, so no onset is given. A clear window, in which it stays under 1 just above the plasmon, is looked for only where the plasmon lies under 5 eV.", "The absorption of a small sphere of it in water has no strong, clear peak between 0.5 and 5 eV, but rises to 88 μm² per μm³ by 5 eV. The sphere's plasmon needs ε₁ near −3.5 and a small ε₂.", "From 3.03 eV to 3.51 eV, ε₁ is negative for one polarisation and positive for another, and that is the widest of several such stretches. But to count as hyperbolic it has to be larger in size than ε₂ in both, and no such range is 0.05 eV wide. Within that stretch it comes nearest at 3.32 eV, where ε is −1.9 + 15i across c and 1.0 + 16i along c."]}, "run_times": {"this_property": ["r²SCAN single point with independent-particle optics (8 atoms, 784 k-points, 392-point k-mesh for the optics, 112 bands, k·p interpolation between the k-points, spin-polarised): 2.8 min on 4 vCPUs (Intel Xeon)."]}}